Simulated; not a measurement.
{"formula": "V2CrRu", "space_group": "P4/mmm", "property": "magnetic ground state among collinear orders", "method": {"name": "r²SCAN", "program": "dft", "known_error": "On metals of V to Ni other than oxides and halides in our tests, it told rightly whether a magnet has a net moment or is an antiferromagnet in 82 of 96, made strong magnets' net moments 14% too large on average, and gave moments to 13 of 22 that have no magnetic order. Its competing phases and elements may have used any of our builds. Put on one zero, their energies agreed within 0.13 meV per atom in nine of ten, but about one magnetic run in fifty ended in another state."}, "notes": ["The moments are spins alone, and a site's is that within a sphere whose radius is about 0.4 of its atom's shortest bond.", "The polarisation is averaged over about 0.1 eV.", "Moments that are too large can reverse the polarisation's sign, as they do in iron.", "r²SCAN puts the magnetic metals Cr, Fe and Co too low in energy beside many of their compounds, so one that has been made can seem unstable, most of all where that element is among its competing phases.", "In our tests r²SCAN made most magnetic metals' net moments too large, a few by over half. A weak moment can be several times too large, and even a large one may not be real."], "caution": "Some of these results are doubtful; see the notes after them.", "values": {"magnetic_order": "ferrimagnetic", "kind_of_order_is_decided_in_this_method": true, "net_moment_μB_per_formula_unit": 0.03, "magnetisation_T": 0.007, "site_moments_μB": {"V": 1.02, "Cr": -1.76, "Ru": -0.39}, "spin_polarisation_at_fermi_level_percent": 58, "list_of_orders": [{"order": "the ground state's order (spins opposed in all of the Cr–V pairs at 2.57 Å and none of the V–V pairs at 4.20 Å)", "energy_meV_per_magnetic_atom": 0}, {"order": "no moments", "energy_meV_per_magnetic_atom": 45}, {"order": "spins opposed in all of the Cr–V pairs at 2.57 Å and half of the V–V pairs at 4.20 Å (0.4 μB on only half of the V and 0.5 μB on Cr)", "energy_meV_per_magnetic_atom": 48}]}, "structure": {"cell": {"a": 4.203, "c": 2.969}, "sites": [["V", "2e", 0, 0.5, 0.5], ["Cr", "1a", 0, 0, 0], ["Ru", "1c", 0.5, 0.5, 0]], "relaxed_in": "r²SCAN", "starting_structure": "a calculated one from the Open Quantum Materials Database"}, "ground_state": {"method": "r²SCAN", "program": "dft", "energy_above_hull_meV_per_atom": 19}, "notes_on_the_results": {"notes": ["By their coarse meshes of k-points, the list's energies can be several meV off.", "Spins are opposed in all of the Cr–V pairs at 2.57 Å and in none of the Cr–Cr pairs at 2.97 Å.", "This is the lowest state found from 16 collinear starts. The list's distances and energies, per V or Cr atom, are from rougher runs with fewer k-points, on the structure relaxed from parallel spins. Some spins of a parallel start turned over by themselves, so there is no relaxed parallel state to compare with. The list leaves out further states, from +48 up."]}}